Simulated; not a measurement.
{"formula": "Ba4NdMn3O12", "space_group": "R-3m", "property": "magnetic ordering temperature, exchange couplings and magnons", "method": {"name": "r²SCAN linear response, with a classical Monte Carlo", "program": "Our DFT code and UppASD 6.0.2"}, "notes": ["These values belong to the calculated collinear order, which may well not be the real one, and another order would have others.", "The spins are turned slightly, with all the electrons free to relax, and the energy is mapped on E = −Σ J e·e over pairs of unit vectors, so a positive J favours parallel spins.", "The response leaves out the U with which the crystal was relaxed.", "The Curie–Weiss temperature is much rougher than an ordering temperature, and can have the wrong sign where couplings compete.", "A coupling's neighbours are the number of such pairs that an atom of its first site has, on average.", "An element's sites are numbered as they come in the structure.", "The remaining notes are on the crystal's structure and ground state.", "Nd is calculated as trivalent, with its 4f electrons held in the core, so their moment and levels are left out. Its PAW file is pslibrary's, regenerated with an added f projector that was set by agreement with VASP.", "r²SCAN+U can choose the wrong magnetic order, or give one to a crystal that really has none."], "caution": "Some of these results are doubtful; see the notes after them.", "values": {"curie_temperature_without_4f_moments_K": 57, "mean_field_temperature_without_4f_moments_K": 88, "curie_weiss_temperature_without_4f_moments_K": 85, "model_keeps_the_order": true, "magnon_bandwidth_meV": 30, "spin_wave_stiffness_meV_Å2": 50, "exchange_stiffness_pJ_per_m": 0.56, "mean_spins_with_what_they_induce_μB": {"Mn1": 2.73, "Mn2": 2.64}, "chief_couplings": [{"pair": "Mn1–Mn2", "distance_Å": 2.56, "neighbours": 2, "J_meV": 8.1}, {"pair": "Mn1–Mn2", "distance_Å": 6.37, "neighbours": 12, "J_meV": 0.25}, {"pair": "Mn1–Mn2", "distance_Å": 7.97, "neighbours": 6, "J_meV": -0.4}, {"pair": "Mn2–Mn2", "distance_Å": 5.12, "neighbours": 1, "J_meV": -2.2}, {"pair": "Mn2–Mn2", "distance_Å": 5.75, "neighbours": 3, "J_meV": 2.5}, {"pair": "Mn2–Mn2", "distance_Å": 5.83, "neighbours": 6, "J_meV": 1.0}, {"pair": "Mn1–Mn1", "distance_Å": 5.83, "neighbours": 6, "J_meV": 1.7}]}, "structure": {"cell": {"a": 5.832, "c": 29.339}, "sites": [["Ba", "6c", 0, 0, 0.1309], ["Ba", "6c", 0, 0, 0.2769], ["Nd", "3a", 0, 0, 0], ["Mn", "3b", 0, 0, 0.5], ["Mn", "6c", 0, 0, 0.4127], ["O", "18h", 0.1458, 0.8542, 0.4592], ["O", "18h", 0.1545, 0.8455, 0.6184]], "relaxed_in": "r²SCAN+U (U = 1.7 eV on Mn)", "starting_structure": "a calculated one from the Materials Project"}, "ground_state": {"method": "r²SCAN+U", "program": "our DFT code", "energy_above_hull_meV_per_atom": 39, "magnetic_order_without_4f_moments": "ferromagnetic", "kind_of_order_is_decided_in_this_method": false}, "notes_on_the_results": {"notes": ["An oxide or a halide without a gap is often a false metal, whose couplings can be far from the real crystal's.", "In this calculation it is a metal. The 4f spins of Nd are left out, since those electrons are held in the core. So these results are for the other spins alone. In the real crystal the 4f spins couple to those, which can change the order, its temperature and its magnons, most where the other spins' own couplings are weak.", "All of one atom's couplings add up to: Mn1 +27.4, Mn2 +19.2 meV. The model fades them out between 12 and 24 Å, and each sum is of the faded ones, though the chief couplings are given whole.", "In the model this order is stable against every small turn, so no spiral, canting or other order lies lower.", "The magnons are from linear spin-wave theory without anisotropy. Their stiffness is the geometric mean of three principal values that run from 30 to 64 meV Å². The higher magnons would be broadened by the electrons' spin flips.", "The response is on a k-mesh of 392 points, with a smearing of 0.1 eV.", "A metal's distant couplings converge slowly. In our test on 142 metals of up to 16 atoms, by the force theorem, a k-mesh 1.5 times as fine, with the couplings faded out by 36 Å, changed the mean-field temperature by a median 1%. It changed those stiffnesses and magnon speeds that we would give as values by a median 3%, and one in ten by over 14%, and it reversed the order's stability against small turns in 9 of the metals.", "The remaining notes are on the crystal's structure and ground state.", "The magnetic order is undecided, since the lowest states are too close to rank with confidence.", "The ground state's Fermi level lies about 0.1 eV below a gap of about 2.7 eV, with 1 hole between them for every 20 atoms. A functional without exact exchange, or a high symmetry, can spread out a carrier that the real crystal traps.", "The crystal comes out as a metal with its U, which suits insulators: a U favours moments, and an order of charges or orbitals that would open a gap can be missed."]}, "run_times": {"this_property": ["Our DFT code, r²SCAN single point (20 atoms, 64 k-points, spin-polarised, light settings): 29 s on 4 vCPUs (AMD EPYC).", "Our DFT code, r²SCAN single point with exchange couplings (20 atoms, 392 k-points, spin-polarised): 8.9 min on 8 vCPUs (Intel Xeon).", "UppASD, classical Heisenberg Monte Carlo temperature scan with the model's ground state and spin waves (3 spins and 906 couplings per cell, supercells of some thousands of spins): 3.1 min on 2 vCPUs (AMD EPYC).", "Together these used 79 vCPU-minutes."]}}